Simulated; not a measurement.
{"formula": "CuAlBrCl3", "space_group": "P1", "property": "electric field gradients and quadrupole couplings", "method": {"name": "r²SCAN+rVV10", "program": "dft", "known_error": "In our tests on 74 crystals, 83 quadrupole couplings of various elements lay typically 10% from the measured ones, and within 25% four times in five, though small ones can be far off."}, "notes": ["The gradients are for atoms at rest. Vzz is the tensor's principal value of largest size. A coupling is the size of eQVzz/h, for the isotope's tabulated quadrupole moment Q (Stone, IAEA, INDC(NDS)-0833, 2021). A site's number counts its element's sites in the structure's order.", "The remaining notes are on the crystal's structure and ground state.", "r²SCAN binds monovalent Cu in halides too weakly against divalent Cu and the metal, by 0.3 to 0.5 eV for each Cu atom in our tests against measurement. So it makes the real CuCl, CuBr and CuI unstable, and halides with less Cu too stable.", "r²SCAN+rVV10 puts Cu's and Ag's filled d levels too high, so such a compound's gap is typically 1 to 2 eV too narrow, and can close."], "caution": "Some of these results are doubtful; see the notes after them.", "structure": {"cell": {"a": 5.365, "b": 5.383, "c": 6.292, "alpha": 65.98, "beta": 65.29, "gamma": 90.62}, "sites": [["Cu", "1a", 0, 0, 0], ["Al", "1a", 0.7465, 0.2343, 0.5086], ["Br", "1a", 0.1337, 0.6011, 0.2567], ["Cl", "1a", 0.3998, 0.3553, 0.7489], ["Cl", "1a", 0.6296, 0.1254, 0.2636], ["Cl", "1a", 0.8573, 0.882, 0.747]], "relaxed_in": "r²SCAN+rVV10", "starting_structure": "a calculated one from the Open Quantum Materials Database"}, "values": {"sites": {"Cu": {"Vzz_1e21_V_per_m2": -0.59, "asymmetry": 0.94, "Vzz_axis": "at 39° to its shortest bond (to Cl)", "isotope": "63Cu", "quadrupole_coupling_size_MHz": 3.16, "highest_NQR_line_MHz": 1.79}, "Al": {"Vzz_1e21_V_per_m2": 0.27, "asymmetry": 0.31, "isotope": "27Al", "quadrupole_coupling_size_MHz": 0.95, "highest_NQR_line_MHz": 0.28}, "Br": {"Vzz_1e21_V_per_m2": 24.8, "asymmetry": 0.88, "isotope": "79Br", "quadrupole_coupling_size_MHz": 185, "highest_NQR_line_MHz": 104}, "Cl1": {"Vzz_1e21_V_per_m2": 11.4, "asymmetry": 0.8, "isotope": "35Cl", "quadrupole_coupling_size_MHz": 22.5, "highest_NQR_line_MHz": 12.4}, "Cl2": {"Vzz_1e21_V_per_m2": 11.2, "asymmetry": 0.81, "isotope": "35Cl", "quadrupole_coupling_size_MHz": 22.1, "highest_NQR_line_MHz": 12.2}, "Cl3": {"Vzz_1e21_V_per_m2": 11.2, "asymmetry": 0.82, "isotope": "35Cl", "quadrupole_coupling_size_MHz": 22.2, "highest_NQR_line_MHz": 12.3}}}, "ground_state": {"method": "r²SCAN+rVV10", "program": "dft", "energy_above_hull_meV_per_atom": 37, "magnetic_order": "none"}, "notes_on_the_results": {"notes": ["By Löwdin's projections, Cu's d orbitals hold 9.90 electrons, and dxy + dx²−y² − (dxz + dyz)/2 − dz² is −0.01, with z along the axis of Vzz. These counts move charge from anions to cations, so they compare only between sites with like neighbours, and to about 0.03 electron. A positive imbalance makes Vzz more positive, but uneven p orbitals, which aren't counted, often outweigh it.", "Where the asymmetry is near 1, Vzz's sign and axis say little."]}, "run_times": {"this_property": ["r²SCAN+rVV10 single point with electric field gradients (6 atoms, 294 k-points): 12 s on 16 vCPUs (Intel Xeon).", "r²SCAN+rVV10 single point (6 atoms, 294 k-points): 7 s on 16 vCPUs (AMD EPYC).", "Together these used 5.1 vCPU-minutes."]}}